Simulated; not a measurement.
{"formula": "Na4CoAuO5", "space_group": "Cmcm", "property": "dielectric response", "method": {"name": "r²SCAN+U (U = 2.3 eV on Co) finite displacements for the vibrations and the Born charges, by forces and Berry phases, and HSE06 perturbation theory for the electronic permittivity, at 0 K, in its magnetic order", "program": "dft", "known_error": "In our tests of this method on magnetic insulators in which HSE06 gave a value, most of them with a U, the electronic permittivity was typically 5% from the measured one (12 crystals, whose mean errors reached 10%), and the static one typically 7% (15, many measured at room temperature, whose mean errors reached 21%)."}, "notes": ["Perturbation theory here doesn't take r²SCAN with spin, so the electronic permittivity is HSE06's, on the same structure.", "The indices and the reflectance, at normal incidence, hold well below the gap and above the vibrations, and the polarisability is by Clausius and Mossotti's relation. A single permittivity is a mean over directions, and the single index and the reflectance follow from the mean electronic permittivity. The principal indices are listed lowest first, and the birefringence is their spread.", "Tensors have x along a and y in the plane of a and b, and a Born tensor is that of the atom at its site's listed position, with a row for each direction of the field. An element's sites are numbered in the structure's order.", "The listed frequencies are harmonic, at Γ and transverse, with each degenerate set given once, and a negative one is imaginary. Stability away from Γ wasn't calculated.", "The values leave out spin–orbit coupling.", "The remaining notes are on the crystal's structure and ground state.", "In our tests on oxides, the gap in r²SCAN with a U missed measured ones by 0.5 eV on average, and was about as often too wide as too narrow.", "r²SCAN+U can choose the wrong magnetic order, or give one to a crystal that really has none."], "caution": "Some of these results are doubtful; see the notes after them.", "values": {"static_permittivity": null, "electronic_permittivity": 3.45, "ionic_permittivity": null, "refractive_index": 1.86, "principal_refractive_indices": [1.752, 1.824, 1.989], "birefringence": 0.236, "reflectance_below_the_gap": 0.09, "electronic_polarisability_Å3_per_formula_unit": 15.3, "static_permittivity_tensor": null, "electronic_permittivity_tensor": [[3.07, 0, 0], [0, 3.33, 0], [0, 0, 3.95]], "born_charges_e": [{"site": "Na1", "mean": 1.07, "tensor": [[1.19, 0, 0], [0, 1.08, 0.38], [0, 0.02, 0.93]]}, {"site": "Na2", "mean": 1.15, "tensor": [[1.23, 0.28, 0], [0.09, 1.09, 0], [0, 0, 1.13]]}, {"site": "Co", "mean": 2.33, "tensor": [[1.33, 0, 0], [0, 2.32, 0], [0, 0, 3.33]]}, {"site": "Au", "mean": 1.4, "tensor": [[1.52, 0, 0], [0, 0.54, -1.17], [0, -1.69, 2.13]]}, {"site": "O1", "mean": -1.78, "tensor": [[-1.18, 0, 0], [0, -2.74, 0], [0, 0, -1.42]]}, {"site": "O2", "mean": -1.59, "tensor": [[-1.62, -0.24, -0.13], [-0.11, -1.12, -0.37], [-0.29, -0.77, -2.04]]}], "infrared_active_frequencies_cm-1": [-8, 87, 118, 154, 163, 170, 176, 177, 182, 204, 224, 228, 235, 248, 248, 287, 287, 332, 336, 358, 431, 450, 495, 558, 591, 636, 726], "permittivity_that_each_adds": null, "other_optical_frequencies_cm-1": [61, 69, 86, 126, 153, 162, 165, 175, 180, 197, 206, 211, 215, 217, 227, 236, 237, 245, 254, 278, 283, 288, 314, 320, 320, 329, 391, 393, 497, 497, 545, 560, 591, 603, 612, 727], "highest_polar_longitudinal_frequency_cm-1": 769}, "structure": {"cell": {"a": 9.44, "b": 5.772, "c": 10.445}, "sites": [["Na", "8e", 0.3298, 0, 0], ["Na", "8g", 0.1857, 0.1741, 0.25], ["Co", "4c", 0, 0.7287, 0.25], ["Au", "4a", 0, 0, 0], ["O", "4c", 0, 0.4256, 0.25], ["O", "16h", 0.1399, 0.1529, 0.6169]], "relaxed_in": "r²SCAN+U (U = 2.3 eV on Co)", "starting_structure": "a measured one from the Crystallography Open Database"}, "ground_state": {"method": "r²SCAN+U", "program": "dft", "energy_above_hull_meV_per_atom": 12, "magnetic_order": "antiferromagnetic"}, "notes_on_the_results": {"notes": ["The static permittivity is too unsure to count as a result. A polar vibration, at 8i cm⁻¹, is too near zero to tell whether the crystal would distort, since for such a vibration a real frequency under 29 cm⁻¹ can't be told from an imaginary one. From the electrons and the real vibrations alone, the static permittivity would be 6.52 along a, 5.79 along b and 8.96 along c, with a mean of 7.09. That leaves out a polar vibration that came out imaginary or at zero, so a real crystal's value may be far higher for a field along that vibration's dipole.", "The lowest optical vibration's kinetic energy is 59% O, 20% Na and 18% Au, and the highest one's 83% O and 17% Co.", "By site, the lowest vibration's kinetic energy is 51% O1, 18% Na1 and 18% Au.", "The structure's symmetry forbids piezoelectricity.", "For comparison, the crystal was relaxed again and calculated wholly in PBEsol, with a U of 3.32 eV on Co. Its volume there is 0.4% larger. Its gap on the k-mesh is then 1.99 eV. That gives a mean electronic permittivity of 4.07 and no firm static one, with the lowest vibration at 14i cm⁻¹. That relaxation, and any run in PBEsol with phonons or Berry phases, count in this record's times, but not in its values."]}, "run_times": {"this_property": ["r²SCAN+U finite-difference Γ-point phonons with their ground state (22 atoms, 75 k-points, spin-polarised): 20 min on 16 vCPUs (Intel Xeon).", "r²SCAN+U single point with Berry-phase polarisation, 23 runs (22 atoms, 108 k-points, spin-polarised): 20 to 97 s each on 16 vCPUs, summing to 20 min.", "HSE06 single point (22 atoms, 18 k-points, spin-polarised): 4.8 min on 16 vCPUs (Intel Xeon).", "HSE06 DFPT permittivity and Born charges with their ground state (22 atoms, 18 k-points, further k-points of its own for the field's response, spin-polarised): 7.9 min on 32 vCPUs (Intel Xeon).", "PBEsol+U single point, 4 runs (22 atoms, spin-polarised): from 16 s (16 k-points, light settings) to 23 s (32 k-points) on 4 vCPUs (AMD EPYC), summing to 78 s.", "PBEsol+U single point (22 atoms, 144 k-points, spin-polarised): 22 s on 16 vCPUs (AMD EPYC).", "PBEsol+U search for the lowest filling of the orbitals, 2 runs (22 atoms, 12 k-points, spin-polarised, light settings): 18 s each on 4 vCPUs (AMD EPYC).", "PBEsol+U relaxation (22 atoms, 32 k-points, spin-polarised, 6 steps): 15 s on 16 vCPUs (AMD EPYC).", "PBEsol+U single point with band energies, 3 runs (22 atoms, 144 k-points, spin-polarised): from 26 s (bands at 27 k-points) to 39 s (bands at 58 k-points) on 16 vCPUs (AMD EPYC), summing to 96 s.", "PBEsol+U DFPT Γ-point phonons, permittivity and Born charges with their ground state (22 atoms, 75 k-points, further k-points of its own for the field's response, spin-polarised): 5.8 min on 16 vCPUs (Intel Xeon).", "PBEsol+U DFPT Γ-point phonons with their ground state (22 atoms, 216 k-points, spin-polarised): 4.5 min on 16 vCPUs (AMD EPYC).", "Together these used 20 vCPU-hours."]}}